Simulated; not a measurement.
{"formula": "CaZn2Al2", "space_group": "I4/mmm", "property": "surface energy and work function", "of": {"face": "(1 0 1)", "terminations": ["Al, with Zn at 0.54 Å beneath it as cut", "Ca, with Al at 0.96 Å beneath it as cut"]}, "method": {"name": "r²SCAN on a slab", "program": "dft", "known_error": "In our r²SCAN tests, work functions were 0.2 eV too low on average and up to 0.7 (37 faces of 16 crystals), and five elements' mean surface energies within 21% of measurement; compounds' are untested."}, "notes": ["The surface stress is rough: in our test on one face of a metal, it went from 0.8 to 1.9 N/m with the mesh and the thickness.", "The cut breaks 16.3 Ca–Al (3.48 Å), 16.3 Ca–Zn (3.16 Å), 8.1 Al–Al (2.91 Å) and 8.1 Zn–Al (2.59 Å) bonds per nm², for the two new faces together.", "The slab's two sides differ, so its energy and stress are their means, and any pair of numbers is in the order of the terminations.", "The slab is bare and stoichiometric. A learned potential (PET-OMat) chose its cut and starting positions, from which r²SCAN relaxed it, with its middle held. A reconstruction may have been missed, and no other thickness was tried."], "structure": {"cell": {"a": 4.11, "c": 11.241}, "sites": [["Ca", "2a", 0, 0, 0], ["Zn", "4e", 0, 0, 0.3908], ["Al", "4d", 0, 0.5, 0.25]], "relaxed_in": "r²SCAN", "starting_structure": "a calculated one from the Materials Project", "slab": {"atoms": 20, "thickness_A": 15.4, "surface_cell": {"a": 4.11, "b": 6.33, "gamma": 109.0}}}, "values": {"mean_surface_energy_J_per_m2": 1.25, "work_function_eV": [4.5, 2.65], "mean_tensile_surface_stress_averaged_over_directions_N_per_m": 0.4, "outer_atoms_move_out_from_slab_middle_A": [{"Al": -0.16}, {"Ca": -0.22}]}, "ground_state": {"method": "r²SCAN", "program": "dft", "energy_above_hull_meV_per_atom": 0, "magnetic_order": "none"}, "notes_on_the_results": {"notes": ["Another cut of this face gives 1.24 J/m²."]}, "run_times": {"this_property": ["The learned potential PET-OMat, first guess at the structure, which DFT may not use (5 atoms): 8 s on 4 vCPUs (Intel Xeon).", "The learned potential PET-OMat, screening and relaxations of candidate slabs, 3 runs (at most 112 atoms): from 28 s (1 face) to 3.8 min (12 faces) on 16 vCPUs (AMD EPYC), summing to 4.8 min.", "r²SCAN relaxation in a fixed cell, 5 runs (cell with vacuum): from 9 s (15 atoms, 81 k-points, 5 steps) to 51 s (20 atoms, 81 k-points, 5 steps) on 16 vCPUs (AMD EPYC), summing to 3.0 min.", "r²SCAN single point, 6 runs: from 20 s (10 atoms, 1,190 k-points) to 48 s (20 atoms, 196 k-points, cell with vacuum) on 16 vCPUs (AMD EPYC), summing to 3.6 min.", "r²SCAN single point, 4 runs: from 30 s (5 atoms, 2,352 k-points) to 53 s (5 atoms, 2,340 k-points) on 4 vCPUs (AMD EPYC), summing to 2.6 min.", "Together these used 3.2 vCPU-hours.", "These runs were for 5 cuts of its faces together."]}}